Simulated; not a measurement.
{"formula": "NdScSb", "space_group": "I4/mmm", "property": "electric field gradients and quadrupole couplings", "method": {"name": "r²SCAN+rVV10", "program": "our DFT code", "known_error": "In our tests on 74 crystals, none a known magnet or with a U, 83 quadrupole couplings lay typically 10% from the measured ones, but small ones can be far off, and in four salts with nearly degenerate d orbitals Fe's Mössbauer splittings were mostly 1.6 to 3 times too large."}, "notes": ["The gradients are for atoms at rest. Vzz is the tensor's principal value of largest size. A coupling is the size of eQVzz/h, for the isotope's tabulated quadrupole moment Q (Stone, IAEA, INDC(NDS)-0833, 2021).", "Spin–orbit coupling is left out, which can move the gradients at and beside Sb. In our tests it moved some heavy elements' by next to nothing, and Bi's in Bi₂Se₃ by over half.", "The gradients are those of the magnetic state, whose order, uneven filling of the orbitals or slight distortion can give a site a gradient or an asymmetry that the structure's symmetry forbids. Where it makes a site's atoms differ, the largest is given. An NQR line leaves out the hyperfine field of that order, which would split it.", "In our tests on five metals of lanthanides with 4f in the core, each relaxed in both codes, our DFT code's and VASP's gradients at atoms other than the lanthanide and Pt differed by up to a quarter, and small ones and their asymmetries by more.", "Any hyperfine field from the 4f moments of Nd is left out.", "The remaining notes are on the crystal's structure and ground state.", "Nd is calculated as trivalent, with its 4f electrons held in the core, so their moment and levels are left out. Its PAW file is pslibrary's, regenerated with an added f projector that was set by agreement with VASP.", "The ground state's values with spin–orbit coupling are our DFT code's without it, plus the changes that VASP finds in r²SCAN, since our DFT code can't add it with our PAW files that hold 4f electrons in the core.", "r²SCAN+rVV10 can give a metal moments that are too large, or that the real one lacks, and can choose the wrong order."], "caution": "Some of these results are doubtful; see the notes after them.", "structure": {"cell": {"a": 4.453, "c": 16.477}, "sites": [["Nd", "4e", 0, 0, 0.1754], ["Sc", "4c", 0, 0.5, 0], ["Sb", "4e", 0, 0, 0.3735]], "relaxed_in": "r²SCAN+rVV10", "starting_structure": "a calculated one from the Materials Project"}, "values": {"sites": {"Nd": {"Vzz_1e21_V_per_m2": null}, "Sc": {"Vzz_1e21_V_per_m2": -2.41, "asymmetry": 0.2, "isotope": "45Sc", "quadrupole_coupling_size_MHz": 12.8, "highest_NQR_line_MHz": 2.74}, "Sb": {"Vzz_1e21_V_per_m2": 0.39, "asymmetry": 0.0, "Vzz_axis": "along c (towards a neighbouring Nd)", "isotope": "121Sb", "quadrupole_coupling_size_MHz": 5.06, "highest_NQR_line_MHz": 1.52}}}, "ground_state": {"method": "r²SCAN+rVV10", "program": "our DFT code", "energy_above_hull_meV_per_atom": 0, "magnetic_order_without_4f_moments": "antiferromagnetic"}, "notes_on_the_results": {"notes": ["In 10²¹ V/m², Vzz comes out as −2.68 (asymmetry 0.00) at Nd. That isn't given as a value, since the 4f electrons are frozen as a round shell, which leaves out their own gradient.", "By Löwdin's projections, Sb's p orbital along the axis of Vzz holds 1.33 electrons, and the two across it 1.31 each on average. These counts move charge from anions to cations, so they compare only between sites with like neighbours, and to about 0.03 electron. In our tests an imbalance of under 0.2 electron followed the gradient poorly.", "At Sc, a coarser mesh of k-points may change the gradient by up to a quarter, or by 0.04 × 10²¹ V/m² where it is small."]}, "run_times": {"this_property": ["Our DFT code, r²SCAN+rVV10 single point with electric field gradients, 2 runs (12 atoms, spin-polarised): 32 s (256 k-points) and 57 s (588 k-points) on 16 vCPUs (AMD EPYC).", "Our DFT code, r²SCAN+rVV10 single point (12 atoms, 256 k-points, spin-polarised): 25 s on 16 vCPUs (AMD EPYC).", "Together these used 30 vCPU-minutes."]}}